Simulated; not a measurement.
{"formula": "La2GaSn8", "space_group": "P4/mmm", "property": "relaxed structure and formation energy", "method": {"name": "r²SCAN", "program": "dft", "known_error": "On alloys and other crystals with few anions or none in our tests, it missed measured formation enthalpies by 0.05 eV per atom and volumes by 1.5% on average. Its competing phases and elements may have used any of our builds. Put on one zero, their energies agreed within 0.13 meV per atom in nine of ten, but about one magnetic run in fifty ended in another state."}, "notes": ["A learned potential took the relaxation's first steps, and DFT finished it. No distortion of lower symmetry was looked for, except any that an order of spins or orbitals brings, so the crystal may be unstable against one.", "The values with spin–orbit coupling rest on a further run, with no atom moved. All the others leave it out.", "The hull is built from a list of measured and predicted phases of these elements, in the same method. Most of those were relaxed by a learned potential and then loosely by DFT, which in a few left the potential's cell as it was.", "The states at the Fermi level are averaged over about 0.1 eV.", "A label such as Sn1 counts that element's sites, in the structure's order.", "The formation energy is relative to double hcp La, α-Ga and grey Sn.", "Our list of phases has no other structure of this formula, so none was compared.", "r²SCAN puts grey tin, the reference for Sn, about 0.1 eV per atom too far below white tin, the metal (against the real difference in Mehl et al., arXiv:2010.07168). So a metal's formation energy can be about 0.1 eV too high for each Sn atom, as our fit to measured intermetallics also finds, with a wide scatter. That changes its energy above the hull only where elemental Sn is a competing phase."], "values": {"formation_energy_eV_per_atom": -0.31, "energy_above_hull_meV_per_atom": 115, "cohesive_energy_eV_per_atom": 3.65, "band_gap_eV": 0.0, "states_at_fermi_level_per_eV_per_atom": 0.53, "unenhanced_sommerfeld_coefficient_mJ_per_K2_per_mol_of_atoms": 1.24, "density_g_per_cm3": 7.0, "volume_Å3_per_atom": 27.98, "magnetic_order": "none", "formation_energy_with_spin_orbit_eV_per_atom": -0.312, "band_gap_with_spin_orbit_eV": 0.0, "states_at_fermi_level_with_spin_orbit_per_eV_per_atom": 0.51, "dimensions_of_bonding": 3, "is_polar": false, "nearest_neighbours_Å": {"Ga–Sn": 3.08, "Sn–Sn": 3.28, "La–Sn": 3.3}, "neighbours": {"La": "12 Sn (4 at 3.30, 4 at 3.32 and 4 at 3.60 Å) [cuboctahedron]", "Ga": "8 Sn at 3.08 Å [distorted cube]", "Sn1": "8 Sn (4 at 3.28 and 4 at 3.59 Å) and 4 La at 3.32 Å", "Sn2": "4 La at 3.30 Å and 8 Sn (4 at 3.33 and 4 at 3.59 Å) [cuboctahedron]", "Sn3": "2 Ga at 3.08 Å, 6 Sn (4 at 3.28 and 2 at 3.33 Å) and 2 La at 3.60 Å"}, "lowest_mixture_of_other_formulas": [{"formula": "Sn", "share_of_atoms": 0.409}, {"formula": "La2Sn5", "space_group": "Cmmm", "share_of_atoms": 0.318, "formation_energy_eV_per_atom": -0.641, "structure_is_from": "the Materials Project"}, {"formula": "LaGaSn", "space_group": "P3m1", "share_of_atoms": 0.273, "formation_energy_eV_per_atom": -0.811, "structure_is_from": "Alexandria"}], "energy_above_that_mixture_meV_per_atom": 115}, "structure": {"cell": {"a": 4.632, "c": 14.344}, "sites": [["La", "2g", 0, 0, 0.3338], ["Ga", "1a", 0, 0, 0], ["Sn", "2e", 0, 0.5, 0.5], ["Sn", "2h", 0.5, 0.5, 0.3085], ["Sn", "4i", 0, 0.5, 0.1418]], "relaxed_in": "r²SCAN", "before_relaxation": {"source": "a calculated one from the Alexandria database", "space_group": "P4/mmm", "cell": {"a": 4.713, "c": 13.932}, "sites": [["La", "2g", 0, 0, 0.3307], ["Ga", "1a", 0, 0, 0], ["Sn", "2e", 0, 0.5, 0.5], ["Sn", "2h", 0.5, 0.5, 0.3147], ["Sn", "4i", 0, 0.5, 0.1405]]}}, "notes_on_the_results": {"notes": ["No moments survive from a start with parallel spins."]}, "run_times": {"relaxation_and_ground_state": ["The learned potential PET-MAD, first guess at the structure, which DFT may not use (11 atoms): 14 s on 4 vCPUs (Intel Xeon).", "r²SCAN single point, 4 runs (11 atoms): from 13 s (128 k-points, light settings) to 27 s (288 k-points) on 4 vCPUs (Intel Xeon), summing to 79 s.", "r²SCAN relaxation, 2 runs (11 atoms, 7 steps): 12 s (128 k-points) and 15 s (288 k-points) on 16 vCPUs (AMD EPYC).", "r²SCAN single point with band energies (11 atoms, 144 k-points, bands at 102 k-points): 11 s on 16 vCPUs (AMD EPYC).", "r²SCAN single point with density of states (11 atoms, 98 k-points, 784-point k-mesh for the density of states): 13 s on 16 vCPUs (Intel Xeon).", "r²SCAN+SOC single point with density of states (11 atoms, 98 k-points, 784-point k-mesh for the density of states): 33 s on 16 vCPUs (AMD EPYC).", "Together these used 29 vCPU-minutes."]}}